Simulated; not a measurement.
{"formula": "ZnIn2Se4", "space_group": "Fd-3m", "property": "relaxed structure and formation energy", "method": {"name": "r²SCAN+rVV10", "program": "dft"}, "notes": ["A learned potential took the relaxation's first steps, and DFT finished it. No distortion of lower symmetry was looked for, except any that an order of spins or orbitals brings, so the crystal may be unstable against one.", "The hull is built from a list of measured and predicted phases of these elements, in the same method. Most of those were relaxed by a learned potential and then loosely by DFT, which in a few left the potential's cell as it was.", "The formation energy is relative to hcp Zn, fcc In and trigonal Se.", "The relaxed crystal is itself among the listed phases, one from the Materials Project."], "caution": "Some of these results are doubtful; see the notes after them.", "values": {"formation_energy_eV_per_atom": -0.71, "energy_above_hull_meV_per_atom": 27, "cohesive_energy_eV_per_atom": 3.25, "band_gap_eV": 0.81, "gap_is_direct": false, "least_direct_gap_eV": 0.93, "density_g_per_cm3": 5.9, "volume_Å3_per_atom": 24.55, "magnetic_order": "none", "dimensions_of_bonding": 3, "is_polar": false, "nearest_neighbours_Å": {"Zn–Se": 2.48, "In–Se": 2.74}, "neighbours": {"Zn": "4 Se at 2.48 Å [ZnSe₄ tetrahedron]", "In": "6 Se at 2.74 Å [InSe₆ octahedron]", "Se": "1 Zn at 2.48 Å and 3 In at 2.74 Å"}, "shortest_distances_of_other_pairs_Å": {"In–In": 3.93}, "lowest_mixture_of_other_formulas": [{"formula": "In2Se3", "space_group": "I4_1/amd", "share_of_atoms": 0.714, "formation_energy_eV_per_atom": -0.674, "structure_is_by_analogy": true}, {"formula": "ZnSe", "space_group": "F-43m", "share_of_atoms": 0.286, "formation_energy_eV_per_atom": -0.828, "structure_is_from": "the Materials Project"}], "energy_above_that_mixture_meV_per_atom": 8}, "measured": ["Measured on ZnIn2Se4 (phase not stated): band gap 1.82 eV (one of three discrepant reported values).", "Measured on ZnIn2Se4 (defect chalcopyrite, I-4): band gap 1.82 eV (photoelectric).", "Measured on ZnIn2Se4 (phase not stated): band gap 1.82 eV (single crystal, photoelectric measurements).", "Measured on ZnIn2Se4 (defect chalcopyrite, I-4): density 5.44 g/cm³.", "Measured on ZnIn2Se4 (alloy, I-42m): smallest direct gap 1.82 eV.", "Measured on ZnIn2Se4 (phase not stated): smallest direct gap 2.0 eV.", "Measured on ZnIn2Se4 (I-4): volume 26.60 Å³/atom (diffraction)."], "structure": {"origin_choice": 2, "cell": {"a": 11.119}, "sites": [["Zn", "8a", 0.125, 0.125, 0.125], ["In", "16d", 0.5, 0.5, 0.5], ["Se", "32e", 0.2539, 0.2539, 0.2539]], "relaxed_in": "r²SCAN+rVV10", "before_relaxation": {"source": "a calculated one from the Alexandria database", "space_group": "Fd-3m", "origin_choice": 2, "cell": {"a": 11.301}, "sites": [["Zn", "8a", 0.125, 0.125, 0.125], ["In", "16d", 0.5, 0.5, 0.5], ["Se", "32e", 0.2545, 0.2545, 0.2545]]}}, "notes_on_the_results": {"notes": ["Through its 4 Se, Zn shares corners with 12 In. Through its 6 Se, In shares edges with 6 In, and corners with 6 Zn.", "The crystal lies 27 meV per atom above another structure of this formula, a measured one (COD 1537376) in space group I-4. That structure has a formation energy of −0.737 eV per atom and 26.8 Å³ per atom, and is listed with 7 atoms in its primitive cell. On its own mesh of k-points, that structure's gap is 1.5 eV in r²SCAN+rVV10.", "No moments survive from a start with parallel spins.", "The band gap is indirect, from a point near k = (0.55, 0.55, 0) to Γ. The least direct gap lies at Γ. Here k is in the reciprocal axes of the conventional cell.", "At its size, the gap in r²SCAN+rVV10 is typically 20 to 40% too narrow, by our tests, and can be under half the real one."], "on_the_method": {"known_error": "On compounds with a large volume per atom in our tests, it missed measured formation enthalpies by 0.06 eV per atom and volumes by 1.7% on average. Its competing phases and elements may have used any of our builds. Put on one zero, their energies agreed within 0.13 meV per atom in nine of ten, but about one magnetic run in fifty ended in another state."}}, "run_times": {"relaxation_and_ground_state": ["The learned potential PET-MAD, first guess at the structure, which DFT may not use (14 atoms): 13 s on 4 vCPUs (Intel Xeon).", "r²SCAN+rVV10 single point, 3 runs (14 atoms): from 11 s (5×5×5 k-mesh) to 21 s (128 k-points) on 4 vCPUs (Intel Xeon), summing to 44 s.", "r²SCAN+rVV10 relaxation (14 atoms, 4×4×4 k-mesh, 4 steps): 8 s on 16 vCPUs (Intel Xeon).", "r²SCAN+rVV10 single point with band energies (14 atoms, 4×4×4 k-mesh, bands at 33 k-points): 6 s on 16 vCPUs (AMD EPYC).", "r²SCAN+rVV10 single point with band energies (14 atoms, 4×4×4 k-mesh, bands at 9 k-points): 15 s on 4 vCPUs (Intel Xeon).", "Together these used 8.5 vCPU-minutes."]}}